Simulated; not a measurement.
{"formula": "Ni2Rh4IrPt2", "space_group": "C2/m", "property": "magnetocrystalline anisotropy and orbital moments", "method": {"name": "r²SCAN with spin–orbit coupling, in the projected form, by second variation, summed by tetrahedra, without the spins' canting", "program": "dft", "known_error": "On 20 ferromagnetic metals in our tests, given their measured structures and orders, it had the measured easy direction for 16 and the anisotropy constant within a factor of two for 10, but another order can reverse its sign. r²SCAN has no unique form for spins that can tilt. On 60 random magnets with small cells, in the DFT code but with smearing, older PAW data and coarser k-meshes, the spin–orbit part in its multicollinear form, which we trust less, differed from the projected form's by a median of 21%, and had the other sign for 6."}, "notes": ["The anisotropy field is 2K/M, the magnetic hardness is √(K/μ₀M²), and the bound on the energy product is for a coercivity as large as that field.", "With so heavy an element, second variation can be a third off a self-consistent result.", "The anisotropy is for 0 K, and includes the dipolar energy. We haven't tested the orbital moments against measurements.", "An element's sites are numbered as they come in the structure.", "The remaining notes are on the crystal's structure and ground state.", "r²SCAN can give a metal moments that are too large, or that the real one lacks, and can choose the wrong order."], "caution": "The crystal's structure or ground state is in some doubt; see the notes after the results.", "structure": {"cell": {"a": 11.449, "b": 3.785, "c": 5.947, "beta": 108.21}, "sites": [["Ni", "4i", 0.1078, 0, 0.6628], ["Rh", "4i", 0.2217, 0, 0.3425], ["Rh", "4i", 0.4443, 0, 0.6596], ["Ir", "2a", 0, 0, 0], ["Pt", "4i", 0.3344, 0, 0.0037]], "relaxed_in": "r²SCAN", "starting_structure": "a calculated one from the Alexandria database"}, "values": {"anisotropy_constant_MJ_per_m3": 2.37, "anisotropy_energy_meV_per_magnetic_atom": 0.3, "easy_axis": "[0.68 0 1]", "hard_axis": "b", "direction_is_clear_of_the_k_point_error": true, "anisotropy_field_T": 13, "magnetic_hardness_parameter": 3.87, "bound_on_the_energy_product_kJ_per_m3": 40, "spin_magnetisation_T": 0.45, "orbital_moments_μB": {"spins along [0.68 0 1]": {"Ni": 0.044, "Rh1": 0.031, "Rh2": 0.048, "Ir": 0.009, "Pt": 0.041}, "spins along [−0.31 0 1]": {"Ni": 0.049, "Rh1": 0.022, "Rh2": 0.051, "Ir": 0.0, "Pt": 0.05}}}, "ground_state": {"method": "r²SCAN", "program": "dft", "energy_above_hull_meV_per_atom": 69, "magnetic_order": "ferromagnetic", "kind_of_order_is_decided_in_this_method": false}, "notes_on_the_results": {"notes": ["Spin–orbit coupling is added to the collinear state by second variation. In r²SCAN the spin moments within atomic spheres are Ni 0.98, Rh1 0.53, Rh2 0.58, Ir 0.32, Pt 0.20 μB. The magnetic atoms are taken to be those of Ni, Rh1 and Rh2.", "The easiest direction is [0.68 0 1]. Spins along [−0.31 0 1] cost 0.302 meV per magnetic atom more, and along b, the hardest, 0.507. The barrier between the first two is K = 2.37 MJ/m³, to within about 0.34 from the k-points and how they are summed.", "In meV per magnetic atom, the energy along [−0.31 0 1] less that along [0.68 0 1] is made of +0.216 from spin–orbit coupling in second variation with smearing, +0.086 from removing the smearing and +0.000 from the dipolar fields between the atoms (without a sample's shape). Half the change in each element's spin–orbit energy is Ni +0.031, Rh +0.059, Ir −0.116, Pt +0.256. That splits what two elements cause together equally between them, and would add up to the first part if second order were exact.", "Orbital moments are means over a site's atoms, projected on orthogonalised (Löwdin) atomic orbitals, in second variation, and positive where parallel to the atom's spin.", "The dipolar part is summed over the spin density of the run without spin–orbit coupling. It leaves out each atom's field on itself, taking an atom to be all the points that lie nearest to it.", "In its projected form, r²SCAN sees the spin density only along the direction that is being tested, so a tilt of the spins away from that direction has no exchange field. Symmetry lets the spins cant when they lie along some of these directions. The projected form leaves out the energy of that canting, which can exceed the whole anisotropy, and reverse its sign.", "The finest k-mesh has 10,368 points. The directions' energies are summed on it by tetrahedra, which have no smearing but converge more slowly with the k-mesh. The density, the spin and orbital moments and the elements' shares have a Gaussian smearing of 0.1 eV. The PAW data and the cutoff, of 627 eV, are the defaults of the DFT code.", "The remaining notes are on the crystal's structure and ground state.", "The magnetic order is undecided, since the lowest states are too close to rank with confidence."]}, "run_times": {"this_property": ["r²SCAN single point (9 atoms, 384 k-points, spin-polarised): 4.1 min on 8 vCPUs (Intel Xeon).", "NumPy and SciPy, dipolar sum over the spin density: 7 s on 8 vCPUs (Intel Xeon).", "r²SCAN single point with force-theorem magnetic anisotropy, continued from the converged state, 3 runs (9 atoms, 384 k-points, spin-polarised): from 2.8 min to 24 min (3,072-point k-mesh for the non-self-consistent bands) on 8 vCPUs (Intel Xeon), summing to 47 min.", "Together these used 6.8 vCPU-hours."]}}